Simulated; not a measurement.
{"formula": "Li3NpV2S6", "space_group": "C2/m", "property": "effective masses", "method": {"name": "r²SCAN without spin–orbit coupling or phonons, as the bare bands' conductivity masses, averaged over each edge's carriers at 300 K", "program": "The DFT code and BoltzTraP2 26.3.1"}, "notes": ["A carrier's mass is the harmonic mean over directions.", "The distance to the next band is the least at one k-point, among the states within 0.1 eV of the edge.", "The moments are held in their order, which a real crystal may have lost at 300 K. Another order, even of nearly the same energy, can halve or double a heavy mass.", "In reality an actinide's 5f bands are much changed by spin–orbit coupling and by correlation, which are left out, so the figures for any edge that is made of them are only a rough guide.", "The remaining notes are on the crystal's structure and ground state.", "A partly filled 5f shell has several states in r²SCAN, and a calculation can end in one that is up to 0.1 eV per atom above the lowest, with another gap and another ranking of the magnetic orders.", "The ground state's moments on neptunium are the spins alone, without the orbital moments that spin–orbit coupling brings. The real moments on neptunium, and their order, may be quite different, or they may vanish.", "r²SCAN puts the filled 5f levels of neptunium too high and the empty ones too low, so the real gap may be much wider than r²SCAN's.", "r²SCAN can choose the wrong magnetic order, or give one to a crystal that really has none."], "caution": "Some of these results are doubtful; see the notes after them.", "values": {"electron_mass_mₑ": 25, "electron_masses_by_direction_mₑ": {"at 7° from the normal to the bc plane": 18, "at 7° from c": 30, "along b": 36}, "electron_density_of_states_mass_mₑ": 13, "effective_density_of_conduction_states_at_300_K_per_cm3": 1.1e+21, "distance_to_the_next_conduction_band_of_its_spin_eV": 0.56, "hole_mass_mₑ": 9.9, "hole_masses_by_direction_mₑ": {"along b": 6.3, "at 10° from the normal to the ab plane": 8.6, "at 10° from a": 34}, "hole_density_of_states_mass_mₑ": 13, "effective_density_of_valence_states_at_300_K_per_cm3": 1.2e+21, "distance_to_the_next_valence_band_of_its_spin_eV": 0.01}, "structure": {"cell": {"a": 6.352, "b": 10.822, "c": 6.495, "beta": 108.91}, "sites": [["Li", "2a", 0, 0, 0], ["Li", "4g", 0, 0.3277, 0], ["Np", "2d", 0, 0.5, 0.5], ["V", "4h", 0, 0.1573, 0.5], ["S", "4i", 0.2287, 0, 0.7449], ["S", "8j", 0.2459, 0.1779, 0.2652]], "relaxed_in": "r²SCAN", "starting_structure": "a calculated one from the Alexandria database"}, "ground_state": {"method": "r²SCAN", "program": "dft", "energy_above_hull_meV_per_atom": 1, "magnetic_order": "antiferromagnetic"}, "notes_on_the_results": {"notes": ["The gap of these bands, 0.50 eV, is well under HSE06's, 1.35, so their edges may be other states than the real ones, or have other shapes.", "The real crystal may be a metal, without these band edges.", "The magnetic cell is twice as large as the crystal's primitive cell. That folds the bands, so the next band can be the same one, brought from another wavevector."], "on_the_method": {"known_error": "We have no test on magnets or on bands as narrow as its electrons' and holes', whose masses depend strongly on the functional, and whose real carriers often hop as small polarons."}}, "run_times": {"this_property": ["r²SCAN single point with band energies, 5 runs (24 atoms, 96 k-points, spin-polarised): from 53 s (bands at 1 k-point) to 3.4 min (bands at 320 k-points) on 16 vCPUs (Intel Xeon), summing to 10 min.", "BoltzTraP2, band interpolation and Boltzmann transport (24 atoms, 14 bands, 274 irreducible k-points): 3 s on 4 vCPUs (AMD EPYC).", "Together these used 2.8 vCPU-hours."]}}